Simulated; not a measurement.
{"formula": "Cs3CaZn2F9", "space_group": "P-3m1", "property": "relaxed structure and formation energy", "method": {"name": "r²SCAN", "program": "dft", "known_error": "On oxides and halides in our tests, it missed measured formation enthalpies by 0.07 eV per atom and volumes by 1% on average. Its competing phases and elements may have used any of our builds. Put on one zero, their energies agreed within 0.13 meV per atom in nine of ten, but about one magnetic run in fifty ended in another state."}, "notes": ["A learned potential took the relaxation's first steps, and DFT finished it. No distortion of lower symmetry was looked for, except any that an order of spins or orbitals brings, so the crystal may be unstable against one.", "The hull is built from a list of measured and predicted phases of these elements, in the same method. Most of those were relaxed by a learned potential and then loosely by DFT, which in a few left the potential's cell as it was.", "A label such as Cs1 counts that element's sites, in the structure's order.", "The formation energy is relative to bcc Cs, fcc Ca, hcp Zn and F₂ molecules.", "Our list of phases has no other structure of this formula, so none was compared.", "The gap of a halide in r²SCAN is typically 25 to 35% too narrow, by our tests."], "values": {"formation_energy_eV_per_atom": -3.092, "energy_above_hull_meV_per_atom": 27, "cohesive_energy_eV_per_atom": 4.09, "band_gap_eV": 5.82, "gap_is_direct": true, "least_direct_gap_eV": 5.82, "density_g_per_cm3": 5.12, "volume_Å3_per_atom": 16.0, "magnetic_order": "none", "dimensions_of_bonding": 3, "is_polar": false, "nearest_neighbours_Å": {"Zn–F": 2.06, "Ca–F": 2.28, "Cs–F": 3.02}, "neighbours": {"Cs1": "12 F (6 at 3.03 and 6 at 3.05 Å) [CsF₁₂ cuboctahedron]", "Cs2": "12 F (3 at 3.02, 6 at 3.05 and 3 at 3.10 Å) [CsF₁₂ cuboctahedron]", "Ca": "6 F at 2.28 Å [CaF₆ octahedron]", "Zn": "6 F (3 at 2.06 and 3 at 2.12 Å) [ZnF₆ octahedron]", "F1": "2 Zn at 2.12 Å (180° apart) and 4 Cs (2 at 3.02 and 2 at 3.05 Å)", "F2": "1 Zn at 2.06 Å, 1 Ca at 2.28 Å and 4 Cs (1 at 3.03, 2 at 3.05 and 1 at 3.10 Å)"}, "shortest_distances_of_other_pairs_Å": {"Cs–Zn": 3.65, "Cs–Ca": 3.73}, "lowest_mixture_of_other_formulas": [{"formula": "Cs4CaZn3F12", "space_group": "R-3m", "share_of_atoms": 0.889, "formation_energy_eV_per_atom": -3.042, "structure_is_by_analogy": true}, {"formula": "CsCaF3", "space_group": "Pm-3m", "share_of_atoms": 0.111, "formation_energy_eV_per_atom": -3.74, "structure_is_from": "the Materials Project"}], "energy_above_that_mixture_meV_per_atom": 27}, "structure": {"cell": {"a": 6.092, "c": 7.47}, "sites": [["Cs", "1a", 0, 0, 0], ["Cs", "2d", "1/3", "2/3", 0.3292], ["Ca", "1b", 0, 0, 0.5], ["Zn", "2d", "1/3", "2/3", 0.8404], ["F", "3e", 0.5, 0, 0], ["F", "6i", 0.1754, 0.8246, 0.6786]], "relaxed_in": "r²SCAN", "before_relaxation": {"source": "a calculated one from the Alexandria database", "space_group": "P-3m1", "cell": {"a": 6.193, "c": 7.592}, "sites": [["Cs", "1a", 0, 0, 0], ["Cs", "2d", "1/3", "2/3", 0.3281], ["Ca", "1b", 0, 0, 0.5], ["Zn", "2d", "1/3", "2/3", 0.8388], ["F", "3e", 0.5, 0, 0], ["F", "6i", 0.1745, 0.8255, 0.6774]]}}, "notes_on_the_results": {"notes": ["Through its 6 F, Ca shares corners with 6 Zn. Through its 6 F, Zn shares corners with 3 Ca and 3 Zn (Zn–F–Zn 180°). That count leaves out Cs.", "No moments survive from a start with parallel spins.", "The band gap is direct, at Γ. The valence bands are as high at K, to within 0.01 eV."]}, "run_times": {"relaxation_and_ground_state": ["The learned potential PET-MAD, first guess at the structure, which DFT may not use (15 atoms): 13 s on 4 vCPUs (Intel Xeon).", "r²SCAN single point, 2 runs (15 atoms): 14 s (36 k-points, spin-polarised) and 20 s (144 k-points) on 4 vCPUs (Intel Xeon).", "r²SCAN relaxation (15 atoms, 36 k-points, 4 steps): 10 s on 4 vCPUs (Intel Xeon).", "r²SCAN single point with band energies, 2 runs (15 atoms, 36 k-points): 13 s (bands at 13 k-points) and 22 s (bands at 39 k-points) on 4 vCPUs (Intel Xeon).", "Together these used 6.1 vCPU-minutes."]}}